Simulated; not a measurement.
{"formula": "Ba2NdCu2NbO8", "space_group": "P4/mmm", "property": "orbital make-up of the electronic states", "method": {"name": "r²SCAN+U (U = 3 eV on Cu), with Löwdin's projections of the states", "program": "our DFT code", "known_error": "In our tests on eleven compounds of Cr to Ni, VASP's U, which acts on other orbitals than our DFT code's, gave the d states 1 to 9 points more of the valence edge, in one made the lowest empty state another band's, and moved the d states' centre up by up to 0.4 eV and the anion's p down by up to 0.6 in the five where those were compared, while another choice of orbitals often changes a share by 10 to 60% of itself."}, "notes": ["Our DFT code projects the states on free atoms' orbitals, made orthogonal by Löwdin's method, and our own script averages over energy, so counts and shares are approximate.", "A shell's centre is the mean energy of the middle 80% of its filled states, over all its element's atoms, and its marks are the means around their 10% and 90% points. Its count includes its share of the bonds, so a formally empty shell has one too.", "What a shell has below the lowest energy that is counted, as in the 2s bands of N, O and F, is left out, so its count can be short.", "Energies are from the valence-band top, and states are counted down to −12 eV, or −17 for Ba 5p. A shell may have gaps between its marks, so its centre is a mean and needn't be a level. Weight in a distant band can pull a mark far out, and the centre too.", "The U lowers the filled states of the shell that it acts on and raises the empty ones, so these figures depend on its size.", "The shares of the highest filled and the lowest empty state are means over any states that are degenerate with them. Those within 0.3 eV can differ, since a flatter band nearby can outweigh that state.", "The rest of the states lies in shells that aren't named, such as most elements' outer s, or in no orbital, as between the atoms. Most metals' empty p shells aren't projected on, so their neighbours' counts and shares take in part of that weight.", "The empty d shell of Ba is projected on for the shares, and not for the counts.", "The d shells of Ba and Nd are wide enough to take in part of the neighbours' states, so their weight in the filled states can be too high.", "These states are calculated without spin–orbit coupling, which would split Ba 5p.", "The remaining notes are on the crystal's structure and ground state.", "Nd is calculated as trivalent, with its 4f electrons held in the core, so their moment and levels are left out. Its PAW file is pslibrary's, regenerated with an added f projector that was set by agreement with VASP.", "In our tests on ten oxides and oxychlorides of divalent Cu, the gap in r²SCAN with a U missed measured ones by 0.4 eV on average, and was from 1.0 too narrow to 0.4 too wide.", "r²SCAN+U can choose the wrong magnetic order, or give one to a crystal that really has none."], "caution": "The crystal's structure or ground state is in some doubt; see the notes after the results.", "values": {"filled_shells": {"Ba 5p": {"electrons_per_atom": 5.9, "centre_eV": -11.05, "lower_mark_eV": -11.3, "upper_mark_eV": -9.9}, "Nd 5d": {"electrons_per_atom": 1.3, "centre_eV": -2.82, "lower_mark_eV": -5.2, "upper_mark_eV": -1.2}, "Cu 3d": {"electrons_per_atom": 9.2, "centre_eV": -3.55, "lower_mark_eV": -5.1, "upper_mark_eV": -1.3}, "Nb 4d": {"electrons_per_atom": 2.6, "centre_eV": -4.26, "lower_mark_eV": -6.0, "upper_mark_eV": -2.5}, "O 2p": {"electrons_per_atom": 5.1, "centre_eV": -2.42, "lower_mark_eV": -4.9, "upper_mark_eV": -0.8}}, "shares_within_0.3_eV_of_the_valence_band_top_percent": {"O 2p": 74, "Cu 3d": 20, "the rest": 4}, "shares_within_0.3_eV_of_the_conduction_band_bottom_percent": {"Cu 3d": 66, "O 2p": 19, "Nb 4d": 2, "Nd 5d": 1, "the rest": 13}, "shares_of_the_highest_filled_state_percent": {"O 2p": 77, "Cu 3d": 19, "Nd 5d": 1, "the rest": 3}, "shares_of_the_lowest_empty_state_percent": {"Cu 3d": 70, "O 2p": 14, "Nd 5d": 1, "the rest": 15}}, "structure": {"cell": {"a": 3.968, "c": 11.973}, "sites": [["Ba", "2g", 0, 0, 0.3047], ["Nd", "1a", 0, 0, 0], ["Cu", "2h", 0.5, 0.5, 0.1426], ["Nb", "1d", 0.5, 0.5, 0.5], ["O", "2e", 0, 0.5, 0.5], ["O", "2h", 0.5, 0.5, 0.3363], ["O", "4i", 0, 0.5, 0.1265]], "relaxed_in": "r²SCAN+U (U = 3 eV on Cu)", "starting_structure": "a calculated one from the Materials Project"}, "ground_state": {"method": "r²SCAN+U", "program": "our DFT code", "energy_above_hull_meV_per_atom": 0, "magnetic_order_without_4f_moments": "antiferromagnetic"}, "notes_on_the_results": {"notes": ["The highest energy at which Ba 5p holds most of the states is −10.74 eV, and the next band begins 4.35 eV above that.", "The remaining notes are on the crystal's structure and ground state.", "The electrons with a U may settle in several states, and this is the lowest that a search found in this cell."]}, "run_times": {"this_property": ["Our DFT code, r²SCAN+U single point with density of states, 2 runs (28 atoms, 75 k-points, 500-point k-mesh for the density of states, spin-polarised): 74 to 75 s each on 16 vCPUs (AMD EPYC).", "Of these, the runs added for the analysis of the shells (methods run: r²SCAN+U) used 20 vCPU-minutes.", "Of these, the runs added for the analysis of the band edges (methods run: r²SCAN+U) used 20 vCPU-minutes.", "A calculation may also rest on runs that weren't added for it."]}}